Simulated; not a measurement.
{"formula": "Mg6Zn2Al", "space_group": "Immm", "property": "relaxed structure and formation energy", "method": {"name": "r²SCAN", "program": "dft", "known_error": "On alloys and other crystals with few anions or none in our tests, it missed measured formation enthalpies by 0.05 eV per atom and volumes by 1.5% on average. Its competing phases and elements may have used any of our builds. Put on one zero, their energies agreed within 0.13 meV per atom in nine of ten, but about one magnetic run in fifty ended in another state."}, "notes": ["A learned potential took the relaxation's first steps, and DFT finished it. No distortion of lower symmetry was looked for, except any that an order of spins or orbitals brings, so the crystal may be unstable against one.", "The hull is built from a list of measured and predicted phases of these elements, in the same method. Most of those were relaxed by a learned potential and then loosely by DFT, which in a few left the potential's cell as it was.", "The states at the Fermi level are averaged over about 0.1 eV.", "A label such as Mg1 counts that element's sites, in the structure's order.", "The formation energy is relative to hcp Mg, hcp Zn and fcc Al.", "Our list of phases has no other structure of this formula, so none was compared."], "values": {"formation_energy_eV_per_atom": -0.03, "energy_above_hull_meV_per_atom": 33, "cohesive_energy_eV_per_atom": 1.9, "band_gap_eV": 0.0, "states_at_fermi_level_per_eV_per_atom": 0.34, "unenhanced_sommerfeld_coefficient_mJ_per_K2_per_mol_of_atoms": 0.79, "density_g_per_cm3": 2.79, "volume_Å3_per_atom": 20.04, "magnetic_order": "none", "dimensions_of_bonding": 3, "is_polar": false, "nearest_neighbours_Å": {"Zn–Zn": 2.48, "Mg–Zn": 2.69, "Zn–Al": 2.83, "Mg–Al": 2.91}, "neighbours": {"Mg1": "3 Zn (1 at 2.69 and 2 at 2.84 Å), 1 Al at 3.08 Å and 9 Mg at 3.15 to 3.55 Å", "Mg2": "2 Zn at 2.71 and 2.79 Å, 2 Al at 2.91 and 2.94 Å and 9 Mg at 3.15 to 3.50 Å", "Mg3": "3 Zn (2 at 2.79 and 1 at 2.81 Å), 2 Al at 2.97 and 3.24 Å and 9 Mg at 3.15 to 3.55 Å", "Zn1": "1 Zn at 2.69 Å, 8 Mg (2 at 2.71, 2 at 2.81 and 4 at 2.84 Å) and 1 Al at 2.83 Å", "Zn2": "1 Zn at 2.48 Å and 8 Mg (2 at 2.69 and 6 at 2.79 Å)", "Al1": "2 Zn at 2.83 Å and 8 Mg (4 at 2.94 and 4 at 2.97 Å)", "Al2": "12 Mg (4 at 2.91, 4 at 3.08 and 4 at 3.24 Å) [icosahedron]"}, "lowest_mixture_of_other_formulas": [{"formula": "Mg3Zn2Al", "space_group": "Fd-3m", "share_of_atoms": 0.667, "formation_energy_eV_per_atom": -0.094, "structure_is_by_analogy": true}, {"formula": "Mg", "share_of_atoms": 0.333}], "energy_above_that_mixture_meV_per_atom": 33}, "structure": {"cell": {"a": 8.347, "b": 8.913, "c": 9.698}, "sites": [["Mg", "8l", 0, 0.2096, 0.1718], ["Mg", "8m", 0.304, 0, 0.2516], ["Mg", "8n", 0.3109, 0.2821, 0], ["Zn", "4e", 0.1613, 0, 0], ["Zn", "4i", 0, 0, 0.372], ["Al", "2b", 0, 0.5, 0.5], ["Al", "2d", 0.5, 0, 0.5]], "relaxed_in": "r²SCAN", "before_relaxation": {"source": "a calculated one from the Alexandria database", "space_group": "Immm", "cell": {"a": 8.456, "b": 9.08, "c": 9.618}, "sites": [["Mg", "8l", 0, 0.2144, 0.1723], ["Mg", "8m", 0.3043, 0, 0.2537], ["Mg", "8n", 0.3121, 0.2804, 0], ["Zn", "4e", 0.1592, 0, 0], ["Zn", "4i", 0, 0, 0.3689], ["Al", "2b", 0, 0.5, 0.5], ["Al", "2d", 0.5, 0, 0.5]]}}, "notes_on_the_results": {"notes": ["No moments survive from a start with parallel spins."]}, "run_times": {"relaxation_and_ground_state": ["The learned potential PET-MAD, first guess at the structure, which DFT may not use (18 atoms): 15 s on 4 vCPUs (Intel Xeon).", "r²SCAN single point, 2 runs (18 atoms): 11 s (96 k-points, light settings) and 19 s (3×3×3 k-mesh, spin-polarised) on 4 vCPUs (AMD EPYC).", "r²SCAN single point, 2 runs (18 atoms): 9 s (256 k-points) and 11 s (96 k-points, spin-polarised, light settings) on 16 vCPUs (AMD EPYC).", "r²SCAN relaxation, 2 runs (18 atoms): 12 s (108 k-points, 5 steps) and 15 s (256 k-points, 4 steps) on 16 vCPUs (AMD EPYC).", "r²SCAN single point with band energies (18 atoms, 5×5×5 k-mesh, bands at 153 k-points): 14 s on 16 vCPUs (AMD EPYC).", "Together these used 19 vCPU-minutes."]}}